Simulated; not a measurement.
{"formula": "Pb5MnSb2O11", "space_group": "Cmcm", "property": "band gap", "method": {"name": "HSE06, without phonons or spin–orbit coupling, but for the values that name the coupling", "program": "dft", "known_error": "In our tests on 44 magnetic insulators of 3d metals, HSE06 missed the measured gap, mostly an edge of absorption, by 0.7 eV on average, and was usually too wide."}, "notes": ["That is with the moments along c, and is only an estimate, since a magnet's band edges may be other states in the two methods.", "Coordinates of k are in the reciprocal axes of the conventional cell.", "The remaining notes are on the crystal's structure and ground state.", "r²SCAN+U can choose the wrong magnetic order, or give one to a crystal that really has none."], "values": {"band_gap_eV": 2.28, "gap_type": "indirect", "valence_top_at": "zone-boundary point k = (0.5, 0.5, 0.5)", "conduction_bottom_at": "Γ", "least_direct_gap_eV": 2.34, "least_direct_gap_at": "Γ", "band_gap_with_spin_orbit_eV": 2.19, "sizes_of_the_largest_moments_within_atomic_spheres_μB": {"Mn": 4.32}}, "structure": {"cell": {"a": 9.113, "b": 11.569, "c": 10.98}, "sites": [["Pb", "4c", 0, 0.0015, 0.25], ["Pb", "8f", 0, 0.221, 0.0242], ["Pb", "8g", 0.2261, 0.7178, 0.25], ["Mn", "4c", 0, 0.4182, 0.25], ["Sb", "8e", 0.3251, 0, 0], ["O", "4c", 0, 0.201, 0.25], ["O", "8f", 0, 0.4387, 0.6016], ["O", "16h", 0.1611, 0.3622, 0.1081], ["O", "16h", 0.1844, 0.0774, 0.1074]], "relaxed_in": "r²SCAN+U (U = 1.7 eV on Mn)", "starting_structure": "a measured one from the Crystallography Open Database"}, "ground_state": {"method": "r²SCAN+U", "program": "dft", "energy_above_hull_meV_per_atom": 0, "band_gap_eV": 1.6, "band_gap_with_spin_orbit_eV": 1.51, "magnetic_order": "antiferromagnetic"}, "notes_on_the_results": {"notes": ["The gap with spin–orbit coupling is HSE06's, less the 0.09 eV that the coupling takes from the gap in r²SCAN+U on this structure."]}, "run_times": {"this_property": ["HSE06 single point with band energies (38 atoms, 16 k-points, bands at 3 k-points, spin-polarised): 94 s on 32 vCPUs (AMD EPYC)."]}}